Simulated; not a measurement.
{"formula": "Ca5Cu2Ag", "space_group": "I4/mcm", "property": "relaxed structure and formation energy", "method": {"name": "r²SCAN", "program": "dft", "known_error": "On alloys and other crystals with few anions or none in our tests, it missed measured formation enthalpies by 0.05 eV per atom and volumes by 1.5% on average. Its competing phases and elements may have used any of our builds. Put on one zero, their energies agreed within 0.13 meV per atom in nine of ten, but about one magnetic run in fifty ended in another state."}, "notes": ["A learned potential took the relaxation's first steps, and DFT finished it. No distortion of lower symmetry was looked for, except any that an order of spins or orbitals brings, so the crystal may be unstable against one.", "The hull is built from a list of measured and predicted phases of these elements, in the same method. Most of those were relaxed by a learned potential and then loosely by DFT, which in a few left the potential's cell as it was.", "In our tests the cohesive energies of 22 transition metals missed by 0.4 eV per atom on average, and a compound carries its elements' errors in proportion.", "The states at the Fermi level are averaged over about 0.1 eV.", "A label such as Ca1 counts that element's sites, in the structure's order.", "The formation energy is relative to fcc Ca, fcc Cu and fcc Ag.", "Our list of phases has no other structure of this formula, so none was compared."], "structure": {"cell": {"a": 7.741, "c": 14.806}, "sites": [["Ca", "4c", 0, 0, 0], ["Ca", "16l", 0.1717, 0.6717, 0.1413], ["Cu", "8h", 0.389, 0.889, 0], ["Ag", "4a", 0, 0, 0.25]], "relaxed_in": "r²SCAN", "before_relaxation": {"source": "a calculated one from the Alexandria database", "space_group": "I4/mcm", "cell": {"a": 7.781, "c": 14.849}, "sites": [["Ca", "4c", 0, 0, 0], ["Ca", "16l", 0.1706, 0.6706, 0.1413], ["Cu", "8h", 0.3859, 0.8859, 0], ["Ag", "4a", 0, 0, 0.25]]}}, "values": {"formation_energy_eV_per_atom": -0.147, "energy_above_hull_meV_per_atom": 0, "cohesive_energy_eV_per_atom": 2.78, "band_gap_eV": 0.0, "states_at_fermi_level_per_eV_per_atom": 0.56, "unenhanced_sommerfeld_coefficient_mJ_per_K2_per_mol_of_atoms": 1.32, "density_g_per_cm3": 3.26, "volume_Å3_per_atom": 27.72, "magnetic_order": "none", "dimensions_of_bonding": 3, "is_polar": false, "nearest_neighbours_Å": {"Cu–Cu": 2.43, "Ca–Cu": 3.06, "Ca–Ag": 3.29}, "neighbours": {"Ca1": "4 Cu at 3.13 Å, 8 Ca at 3.55 Å and 2 Ag at 3.70 Å", "Ca2": "3 Cu (2 at 3.06 and 1 at 3.17 Å), 2 Ag at 3.29 Å and 4 Ca (2 at 3.55, 1 at 3.65 and 1 at 3.76 Å)", "Cu": "1 Cu at 2.43 Å and 8 Ca (4 at 3.06, 2 at 3.13 and 2 at 3.17 Å)", "Ag": "10 Ca (8 at 3.29 and 2 at 3.70 Å)"}, "lowest_mixture_of_other_formulas": [{"formula": "Ca2Cu", "space_group": "Pnma", "share_of_atoms": 0.5, "formation_energy_eV_per_atom": -0.084, "structure_is_from": "the Materials Project"}, {"formula": "Ca5Ag3", "space_group": "I4/mcm", "share_of_atoms": 0.333, "formation_energy_eV_per_atom": -0.257, "structure_is_from": "the Materials Project"}, {"formula": "CaCu", "space_group": "P2_1/m", "share_of_atoms": 0.167, "formation_energy_eV_per_atom": -0.108, "structure_is_from": "the Materials Project"}], "energy_above_that_mixture_meV_per_atom": -1}, "notes_on_the_results": {"notes": ["The relaxed crystal is itself among the listed phases, one from Alexandria.", "No lower state came from starting with parallel or opposed spins."]}, "run_times": {"relaxation_and_ground_state": ["The learned potential PET-MAD, first guess at the structure, which DFT may not use (16 atoms): 26 s on 4 vCPUs (AMD EPYC).", "r²SCAN single point, 8 runs (16 atoms): from 13 s (75 k-points, light settings) to 43 s (75 k-points, spin-polarised, light settings) on 4 vCPUs (AMD EPYC), summing to 4.3 min.", "r²SCAN single point, 4 runs (spin-polarised, light settings): from 13 s (16 atoms, 75 k-points) to 45 s (32 atoms, 64 k-points) on 16 vCPUs (AMD EPYC), summing to 1.7 min.", "r²SCAN relaxation (16 atoms, 5×5×5 k-mesh, 5 steps): 16 s on 16 vCPUs (AMD EPYC).", "r²SCAN single point with band energies (16 atoms, 5×5×5 k-mesh, bands at 61 k-points): 18 s on 16 vCPUs (AMD EPYC).", "Together these used 55 vCPU-minutes."]}}